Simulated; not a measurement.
{"formula": "Cu2HgGeS4", "space_group": "Pmn2_1", "property": "point defect", "of": {"defect": "Li on Hg's site"}, "method": {"name": "HSE06 supercell at one k-point, with the atoms held where r²SCAN left them after a search in PBEsol, and corrected for its size", "program": "VASP 6.6.1, with our DFT code for the band gap and the permittivities, and pydefect 0.10.1 for the correction", "known_error": "Only two deep acceptors' levels were checked, which were 0.06 and 0.13 eV deeper than measured."}, "notes": ["Charges from +1 to −1 were calculated, in a supercell of 64 atoms whose images lie 11.9 Å apart. There, at one mean-value k-point, away from Γ, VASP relaxed eight defect structures with PBEsol, and then, with r²SCAN, the best at each charge that the defect held. A relaxation stops, often at its first step in the second functional, once it is predicted to gain under 4 meV more in the first or 8 meV in the second, and that gain is counted. One that runs out of steps may have up to 50 meV left. The size correction (after Kumagai and Oba) uses a static permittivity of 11.6 to 15.2 by axis, from our DFT code's perturbation theory with r²SCAN. That functional gives this crystal a direct gap of only 0.36 eV, so the permittivity is a rough one, from a coarse k-mesh that avoids the points of high symmetry.", "Only the nearest neighbours are listed, so longer bonds may be left out.", "A shallow level's depth isn't the hybrid's own, since the model takes its mass and permittivity from the study in r²SCAN.", "The remaining notes are on the crystal's structure and ground state.", "r²SCAN puts Cu's and Ag's filled d levels too high, so such a compound's gap is typically 0.6 to 1.1 eV too narrow, and can close."], "caution": "Some of these results are doubtful; see the notes after them.", "values": {"host_band_gap_eV": 1.19, "stable_charges": [0, -1], "transition_levels": [{"charges": "0/-1", "above_valence_band_eV": 0.05, "below_conduction_band_eV": 1.13, "kind": "shallow acceptor"}]}, "structure": {"cell": {"a": 7.704, "b": 6.544, "c": 6.316}, "sites": [["Cu", "4b", 0.2495, 0.1698, 0], ["Hg", "2a", 0, 0.3448, 0.4947], ["Ge", "2a", 0, 0.6776, 0.0033], ["S", "2a", 0, 0.3432, 0.091], ["S", "2a", 0, 0.7088, 0.6479], ["S", "4b", 0.2297, 0.8446, 0.1382]], "relaxed_in": "r²SCAN", "starting_structure": "a calculated one from the Materials Project"}, "ground_state": {"method": "r²SCAN", "program": "our DFT code", "energy_above_hull_meV_per_atom": 1, "magnetic_order": "none"}, "notes_on_the_results": {"notes": ["VASP then ran HSE06 on two of the defect's structures and on the perfect cell, with the atoms held. Those are the states that were stable in r²SCAN or might become so, and the hybrid hasn't tested any other charge. The valence-band top is the perfect cell's highest level, moved by r²SCAN's step from its k-point to the true top, and the gap of 1.2 eV is HSE06's by our DFT code. These values leave out spin–orbit coupling, which narrows the ground state's gap by 0.02 eV.", "As the Fermi level rises through the gap, the defect's charge goes from 0 to −1. (0/−1) is shallow: no deeper state of its hole was found, and a hydrogen-like model with a calculated band mass of 0.66 free-electron masses binds it by roughly 0.051 eV. No positive state was found to be stable in the gap.", "Counting from the valence-band top, the study from r²SCAN's energies, in the same gap, has (0/−1) shallow, about 0.051 eV from the valence-band top by a hydrogen-like model.", "At a charge of −1, it has 4 S at 2.46 to 2.49 Å, where Hg had 4 S at 2.55 to 2.59 Å.", "In HSE06 some of the charge is in a band at a charge of 0, so that state is left out.", "These further numbers aren't settled. A state at a charge of 0 isn't counted, since some of the charge is in a band. If it is counted, then by HSE06's own states, at 0 and −1, (0/−1) lies 0.12 eV above the valence-band top. The energy of so spread a hole depends on the cell. At its one k-point, the perfect crystal's highest filled level lies 0.14 eV below the valence-band top, and the hole gains up to 0.10 eV by exchange with itself.", "Another form of this crystal is 2 meV per atom lower, so this one may be unstable to a distortion that this supercell can't hold."]}, "run_times": {"this_property": ["Our DFT code, r²SCAN single point (16 atoms, 36 k-points): 14 s on 4 vCPUs (AMD EPYC).", "Our DFT code, HSE06 single point with band energies (16 atoms, 54 k-points, bands at 1 k-point): 3.7 min on 16 vCPUs (AMD EPYC).", "Our DFT code, r²SCAN single point with band energies (16 atoms, 64 k-points, bands at 4 k-points): 24 s on 4 vCPUs (AMD EPYC).", "Our DFT code, r²SCAN DFPT permittivity and Born charges with their ground state (16 atoms, 36 k-points): 5.1 min on 16 vCPUs (AMD EPYC).", "Our DFT code, r²SCAN DFPT Γ-point phonons with their ground state (16 atoms, 36 k-points): 39 min on 16 vCPUs (AMD EPYC).", "pydefect, finite-size charge corrections, 8 runs: 2 to 3 s each on 4 vCPUs, summing to 17 s.", "Its runs, timed or not, include those on the perfect crystal, and the semilocal search for the defect's structures."]}}